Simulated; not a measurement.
{"formula": "Ti3FeCo2", "space_group": "P4/mmm", "property": "relaxed structure and formation energy", "method": {"name": "r²SCAN", "program": "dft", "known_error": "On magnetic metals in our tests, it missed measured formation enthalpies by 0.08 eV per atom and volumes by 2% on average. Its competing phases and elements may have used any of our builds. Put on one zero, their energies agreed within 0.13 meV per atom in nine of ten, but about one magnetic run in fifty ended in another state."}, "notes": ["A learned potential took the relaxation's first steps, and DFT finished it. No distortion of lower symmetry was looked for, except any that an order of spins or orbitals brings, so the crystal may be unstable against one.", "The hull is built from a list of measured and predicted phases of these elements, in the same method. Most of those were relaxed by a learned potential and then loosely by DFT, which in a few left the potential's cell as it was.", "In our tests the cohesive energies of 22 transition metals missed by 0.4 eV per atom on average, and a compound carries its elements' errors in proportion.", "The states at the Fermi level are averaged over about 0.1 eV.", "A label such as Ti1 counts that element's sites, in the structure's order.", "The formation energy is relative to ω-Ti (lower in r²SCAN than its usual form), ferromagnetic bcc Fe and ferromagnetic fcc Co (lower in r²SCAN than its usual form).", "r²SCAN puts the magnetic metals Cr, Fe and Co too low in energy beside many of their compounds, so one that has been made can seem unstable, most of all where that element is among its competing phases. In our tests, the formation energies of CoSb, Co₂P, Zr₂Co, HfCo₂, FeGe, FeSi and Cr₃Si lay about 0.1 to 0.2 eV per atom above measured ones, but those of Pt's alloys with Cr or Fe (CrPt₃, FePt, FePt₃ and Fe₃Pt) lay about as far below.", "r²SCAN can give a metal moments that are too large, or that the real one lacks, and can choose the wrong order."], "structure": {"cell": {"a": 2.983, "c": 8.969}, "sites": [["Ti", "1a", 0, 0, 0], ["Ti", "2g", 0, 0, 0.3365], ["Fe", "1d", 0.5, 0.5, 0.5], ["Co", "2h", 0.5, 0.5, 0.1651]], "relaxed_in": "r²SCAN", "before_relaxation": {"source": "a calculated one from the Alexandria database", "space_group": "P4/mmm", "cell": {"a": 2.964, "c": 8.944}, "sites": [["Ti", "1a", 0, 0, 0], ["Ti", "2g", 0, 0, 0.3361], ["Fe", "1d", 0.5, 0.5, 0.5], ["Co", "2h", 0.5, 0.5, 0.1664]]}}, "values": {"formation_energy_eV_per_atom": -0.352, "energy_above_hull_meV_per_atom": 2, "cohesive_energy_eV_per_atom": 5.05, "band_gap_eV": 0.0, "states_at_fermi_level_per_eV_per_atom": 0.48, "unenhanced_sommerfeld_coefficient_mJ_per_K2_per_mol_of_atoms": 1.13, "density_g_per_cm3": 6.6, "volume_Å3_per_atom": 13.3, "magnetic_order": "ferrimagnetic", "kind_of_order_is_decided_in_this_method": true, "net_moment_μB_per_formula_unit": 1.82, "dimensions_of_bonding": 3, "is_polar": false, "nearest_neighbours_Å": {"Ti–Fe": 2.57, "Ti–Co": 2.58}, "neighbours": {"Ti1": "8 Co at 2.58 Å and 6 Ti (4 at 2.98 and 2 at 3.02 Å)", "Ti2": "4 Fe at 2.57 Å, 4 Co at 2.61 Å and 6 Ti (1 at 2.93, 4 at 2.98 and 1 at 3.02 Å)", "Fe": "8 Ti at 2.57 Å, 4 Fe at 2.98 Å and 2 Co at 3.00 Å", "Co": "8 Ti (4 at 2.58 and 4 at 2.61 Å), 5 Co (1 at 2.96 and 4 at 2.98 Å) and 1 Fe at 3.00 Å"}, "lowest_mixture_of_other_formulas": [{"formula": "Ti4FeCo3", "space_group": "P4/mmm", "share_of_atoms": 0.667, "formation_energy_eV_per_atom": -0.369, "structure_is_from": "Alexandria"}, {"formula": "Ti2FeCo", "space_group": "Fm-3m", "share_of_atoms": 0.333, "formation_energy_eV_per_atom": -0.324, "structure_is_from": "the Materials Project"}], "energy_above_that_mixture_meV_per_atom": 2}, "notes_on_the_results": {"notes": ["Another structure of this formula, one from Alexandria in space group P-3m1, lies 3 meV per atom below the crystal, which counts as a tie, and has nearly the same volume."]}, "run_times": {"relaxation_and_ground_state": ["The learned potential PET-OMat, first guess at the structure, which DFT may not use (6 atoms): 8 s on 4 vCPUs (AMD EPYC).", "r²SCAN single point, 2 runs (6 atoms, spin-polarised): 17 s (128 k-points) and 24 s (384 k-points, light settings) on 4 vCPUs (AMD EPYC).", "r²SCAN relaxation, 2 runs (spin-polarised): 11 s (6 atoms, 486 k-points, 6 steps) and 21 s (12 atoms, 324 k-points, 5 steps) on 16 vCPUs (AMD EPYC).", "r²SCAN single point, 34 runs: from 5 s (6 atoms, 392 k-points, light settings) to 48 s (12 atoms, 200 k-points, spin-polarised, light settings) on 4 vCPUs (AMD EPYC), summing to 10 min.", "r²SCAN single point, 5 runs (12 atoms, spin-polarised): from 9 s (200 k-points, light settings) to 20 s (576 k-points) on 16 vCPUs (AMD EPYC), summing to 71 s.", "r²SCAN single point with band energies (6 atoms, 1,152 k-points, bands at 247 k-points, spin-polarised): 16 s on 16 vCPUs (AMD EPYC).", "Together these used 77 vCPU-minutes."]}}